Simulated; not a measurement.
{"material": "Sr2Pd2Al", "space_group": "Fdd2 (43)", "method": "Plane-wave PAW DFT in our DFT code, on a perfect, fully ordered crystal, which may really be disordered, or stable only at another pressure or temperature. The main method, r²SCAN, relaxed it at 0 K within its space group, and searched its primitive cell for a lower electronic or magnetic state. Its Fermi surface is in r²SCAN, PBEsol, LAK (the meta-GGA of Lebeda, Aschebrock and Kümmel), HSE06 and r²SCAN with spin–orbit coupling, all from that structure and any moments, with no further search. Spin–orbit coupling is left out unless it's named. The interpolated bands were cut into sheets at a row of energies, for a thermal mean at 295 K, and Chambers's formula was summed over the electrons' semiclassical orbits on them, without magnetic breakdown. Except in any section on phonons, the scattering isn't calculated. Every state is assumed to have either the same mean free path λ or the same relaxation time, whose size then cancels from the weak-field Hall coefficient. In r²SCAN with spin–orbit coupling the sheets are the program's coarser ones, since the run with the usual ones failed. The Hall tensors for assumed scattering in r²SCAN, PBEsol, LAK, HSE06 and r²SCAN with spin–orbit coupling, at 295 K, and any bands' parts of them, come instead from further runs, in which our own code summed the weak-field limit of Chambers's formula over the sheets' triangles, with no orbits. Those sheets were cut at the usual accuracy. In PBEsol and r²SCAN with spin–orbit coupling that sum took a denser row of energies, since its terms change sharply with energy.", "definitions": "The Hall tensor R is that of E = (R B) × J, and is negative for electrons. Its mean is a third of its trace. The Hall density is 1/|eR|, from that mean, and counts the carriers only for a single round pocket. ρλ is the resistivity times an equal path, and its mean is that of the mean conductivity. The Hall mobility is the size of the mean R over the mean resistivity, so in an anisotropic metal it mixes directions. It's left out where the anisotropy is extreme, or puts it above the mobility for every choice of axes. The ballistic conductance is per area of the named plane. x lies along a, y in the plane of a and b, and z at right angles to both.", "tests": "Our tests, as shares of a Hall tensor's largest component (or of 0.5e-10 m³/C, if that is more), for assumed scattering: in the main method, finer meshes and sheets moved about 4,000 metals' tensors at 0 K by a median 0.3%, about one in 100 by over 10%, and the worst by 56%. Our own sum over the triangles stands in for the orbits where the usual sheets failed, where ρλ differs over tenfold between directions, or where the tensors at 0 and 295 K lie very far apart. In PBEsol, VASP with BoltzTraP2 repeated 131 cells of up to 8 atoms within a median 2.5% for equal paths and 5% for equal times, though a tenth were over about 20% off, and the worst 73%. The finer settings moved the mean transverse magnetoresistance at 100 T nm by a median 0.3% of itself and up to 20%, where it's over 0.001%. HSE06's k-mesh is twice as coarse as the others', and neither it nor the phonons' meshes were tested.", "lab_check": "Our Hall coefficients missed their lab check, which was fixed beforehand for equal paths. In 15 nonmagnetic compounds at room temperature, two of them silicides and none an aluminide, the main method's differed from the measured ones by a median 59%, with one sign wrong, and 5 of 14 elements' signs were wrong too. For equal times the compounds' differed by 57%, with no sign wrong. With the phonons' own scattering they differed by 39%, with no sign wrong, in the 14 that gave a value. Most of the measurements are of films or were read off figures, and three doubtful ones were left out. Other studies of three of our worst misses, which we looked for only afterwards, differ from those used by up to tenfold and lie nearer to ours, so these figures may overstate our errors up to twofold.", "doubts": ["Some of these results are doubtful; see the notes after them."], "with_the_phonons'_scattering": "Its phonons weren't calculated, so its stability is unchecked too.", "Hall_coefficient_at_295_K_for_assumed_scattering_1e-10_m3_C": {"r²SCAN": {"equal_mean_free_paths": {"field along a": -1.05, "field along b": 1.39, "field along c": 0.389, "mean": 0.24}, "equal_relaxation_times": {"field along a": -7.3, "field along b": -2.96, "field along c": -12.9, "mean": -7.71}}, "PBEsol": {"equal_mean_free_paths": {"field along a": -0.592, "field along b": -0.523, "field along c": 0.232, "mean": -0.294}, "equal_relaxation_times": {"field along a": -6.74, "field along b": -2.54, "field along c": -12.2, "mean": -7.17}}, "LAK": {"equal_mean_free_paths": {"field along a": -1.97, "field along b": 3.52, "field along c": 1.14, "mean": 0.897}, "equal_relaxation_times": {"field along a": -7.05, "field along b": 1.95, "field along c": -13.4, "mean": -6.17}}, "HSE06": {"equal_mean_free_paths": {"field along a": -4.32, "field along b": 0.162, "field along c": -0.464, "mean": -1.54}, "equal_relaxation_times": {"field along a": -10.7, "field along b": -3.99, "field along c": -16.0, "mean": -10.2}}, "r²SCAN with spin–orbit coupling": {"equal_mean_free_paths": {"field along a": -0.726, "field along b": 1.56, "field along c": 1.09, "mean": 0.641}, "equal_relaxation_times": {"field along a": -7.08, "field along b": -2.54, "field along c": -12.2, "mean": -7.27}}}, "its_mean_for_equal_paths": {"sign": "The methods disagree on its sign.", "range_across_methods_1e-10_m3_C": 2.44, "as_percent_of_their_mean_size": 340.0, "equal_times_give_the_opposite_sign_in": ["r²SCAN", "LAK", "r²SCAN with spin–orbit coupling"]}, "from_that_mean": {"PBEsol": {"sign": "as of electrons", "Hall_density_1e22_per_cm3": 21.2, "Hall_density_per_atom": 5.23, "Hall_mobility_for_each_nm_of_path_cm2_V_s": 0.1}, "HSE06": {"sign": "as of electrons", "Hall_density_1e22_per_cm3": 4.05, "Hall_density_per_atom": 1.0, "Hall_mobility_for_each_nm_of_path_cm2_V_s": 0.482}}, "by_band_in_r²SCAN_for_equal_paths": {"about": "The bands near the Fermi level, upwards in energy, but for those with next to no part. Two that a screw axis sticks together on a face of the zone count as one.", "bands": [{"percent_of_the_conductivity": 1.2, "part_of_the_mean_Hall_coefficient_1e-10_m3_C": 1.21}, {"percent_of_the_conductivity": 52.6, "part_of_the_mean_Hall_coefficient_1e-10_m3_C": 9.34}, {"percent_of_the_conductivity": 46.2, "part_of_the_mean_Hall_coefficient_1e-10_m3_C": -10.3}]}, "magnetoresistance": {"about": "The rise of the resistivity in a field, in % and to no finer than 0.001, for equal paths. It depends only on the field times the path. A mean is over fields and currents along x, y and z. These values have no lab check.", "transverse_mean": {"r²SCAN": {"100 T nm": 3.1, "1000 T nm": 75.0}, "PBEsol": {"100 T nm": 3.3, "1000 T nm": 76.0}, "LAK": {"100 T nm": 2.8, "1000 T nm": 73.0}, "HSE06": {"100 T nm": 3.0, "1000 T nm": 71.0}, "r²SCAN with spin–orbit coupling": {"100 T nm": 3.0, "1000 T nm": 75.0}}, "longitudinal_mean": {"r²SCAN": {"100 T nm": 1.1, "1000 T nm": 17.0}, "PBEsol": {"100 T nm": 1.2, "1000 T nm": 18.0}, "LAK": {"100 T nm": 0.96, "1000 T nm": 16.0}, "HSE06": {"100 T nm": 0.98, "1000 T nm": 14.0}, "r²SCAN with spin–orbit coupling": {"100 T nm": 1.1, "1000 T nm": 18.0}}, "in_r²SCAN_at_100_T_nm": {"field along x": {"current along x": 1.2, "current along y": 2.6, "current along z": 3.6}, "field along y": {"current along x": 3.3, "current along y": 0.85, "current along z": 2.0}, "field along z": {"current along x": 3.8, "current along y": 3.1, "current along z": 1.3}}}, "Fermi_surface": {"r²SCAN": {"rho_lambda_1e-16_ohm_m2": {"along a": 34.6, "along b": 21.8, "along c": 41.1, "mean": 30.3}, "mean_speed_1e5_m_s": 3.7, "ballistic_conductance_1e15_S_m2": {"(001)": 0.196, "(100)": 0.222, "(010)": 0.302, "(110)": 0.249, "(101)": 0.209, "(011)": 0.218, "(111)": 0.224}}, "PBEsol": {"rho_lambda_1e-16_ohm_m2": {"along a": 33.4, "along b": 21.2, "along c": 39.7, "mean": 29.3}, "mean_speed_1e5_m_s": 3.67, "ballistic_conductance_1e15_S_m2": {"(001)": 0.203, "(100)": 0.231, "(010)": 0.312, "(110)": 0.257, "(101)": 0.217, "(011)": 0.224, "(111)": 0.232}}, "LAK": {"rho_lambda_1e-16_ohm_m2": {"along a": 35.2, "along b": 22.8, "along c": 42.5, "mean": 31.3}, "mean_speed_1e5_m_s": 3.61, "ballistic_conductance_1e15_S_m2": {"(001)": 0.189, "(100)": 0.218, "(010)": 0.29, "(110)": 0.242, "(101)": 0.203, "(011)": 0.21, "(111)": 0.217}}, "HSE06": {"rho_lambda_1e-16_ohm_m2": {"along a": 39.5, "along b": 22.3, "along c": 42.1, "mean": 32.0}, "mean_speed_1e5_m_s": 4.16, "ballistic_conductance_1e15_S_m2": {"(001)": 0.186, "(100)": 0.203, "(010)": 0.292, "(110)": 0.23, "(101)": 0.199, "(011)": 0.209, "(111)": 0.213}}, "r²SCAN with spin–orbit coupling": {"rho_lambda_1e-16_ohm_m2": {"along a": 35.2, "along b": 21.6, "along c": 41.2, "mean": 30.3}, "mean_speed_1e5_m_s": 3.65, "ballistic_conductance_1e15_S_m2": {"(001)": 0.195, "(100)": 0.22, "(010)": 0.303, "(110)": 0.248, "(101)": 0.208, "(011)": 0.218, "(111)": 0.223}}}, "at_0_K": {"Hall_coefficient_1e-10_m3_C": {"r²SCAN": {"equal_mean_free_paths": {"field along a": -5.86, "field along b": -0.062, "field along c": 0.183, "mean": -1.91}, "equal_relaxation_times": {"field along a": -9.04, "field along b": -3.55, "field along c": -13.6, "mean": -8.73}}}, "largest_change_of_a_component_with_finer_meshes_and_sheets_in_r²SCAN": {"equal_mean_free_paths": {"1e-10_m3_C": 0.01, "percent_of_the_largest_component": 0.2}, "equal_relaxation_times": {"1e-10_m3_C": 0.029, "percent_of_the_largest_component": 0.2}}}, "copper_calculated_likewise": {"Hall_coefficient_at_295_K_1e-10_m3_C": {"with_the_phonons'_scattering": {"r²SCAN": -0.399, "PBEsol": -0.389, "RPBE": -0.477}, "equal_mean_free_paths": {"r²SCAN": -0.357, "PBEsol": -0.358, "LAK": -0.35, "HSE06": -0.375}, "equal_relaxation_times": {"r²SCAN": -0.452, "PBEsol": -0.453, "LAK": -0.444, "HSE06": -0.472}}, "transverse_magnetoresistance_at_100_T_nm_percent": {"r²SCAN": 0.027, "PBEsol": 0.027, "LAK": 0.027, "HSE06": 0.028}}, "structure_in_r²SCAN": {"conventional_cell": {"lengths_A": [10.4174, 15.6934, 6.0369], "angles_deg": [90.0, 90.0, 90.0]}, "primitive_vectors_A": [[0.0, 7.8467, 3.0185], [5.2087, 0.0, 3.0185], [5.2087, 7.8467, 0.0]], "fractional_sites": [["Sr", 0.1186, 0.8807, 0.2829], ["Sr", 0.8807, 0.1186, 0.7178], ["Sr", 0.9671, 0.5322, 0.1314], ["Sr", 0.5322, 0.9671, 0.3693], ["Pd", 0.53, 0.4531, 0.7267], ["Pd", 0.4531, 0.53, 0.2902], ["Pd", 0.5233, 0.9598, 0.72], ["Pd", 0.9598, 0.5233, 0.7969], ["Al", 0.2785, 0.2785, 0.7215], ["Al", 0.5285, 0.5285, 0.9715]]}, "notes_on_the_results": {"doubts": ["In HSE06 the program warned of a possible lower state, with a gap or unpaired spins, though true metals can get that warning too. None was searched for.", "The mean Hall coefficient's sign depends on the scattering: r²SCAN's for equal paths is the opposite of that for equal times, and so may be wrong.", "In r²SCAN its bands' parts of the mean Hall coefficient for equal paths nearly cancel, so unequal scattering could change even its sign.", "In r²SCAN and LAK the Hall tensor's terms change sharply with energy, which our row of energies may not resolve, so at 295 K it may be 10% off or more."]}, "run_times": ["r²SCAN relaxation of the crystal, with a search for lower electronic states, in our DFT code (10 atoms): 407 s on 32 vCPUs (AMD EPYC).", "r²SCAN Fermi sheets at 295 K, with their orbits in a magnetic field, in our DFT code (10 atoms): 356 s on 16 vCPUs (AMD EPYC).", "r²SCAN Fermi sheets at 0 K, with their orbits in a magnetic field, in our DFT code, 2 runs (10 atoms): 89 to 308 s each on 16 vCPUs (AMD EPYC, Intel Xeon).", "PBEsol Fermi sheets at 295 K, with their orbits in a magnetic field, in our DFT code (10 atoms): 623 s on 16 vCPUs (Intel Xeon).", "LAK Fermi sheets at 295 K, with their orbits in a magnetic field, in our DFT code (10 atoms): 213 s on 16 vCPUs (Intel Xeon).", "HSE06 Fermi sheets at 295 K, with their orbits in a magnetic field, in our DFT code (10 atoms): 478 s on 16 vCPUs (AMD EPYC).", "r²SCAN with spin–orbit coupling Fermi sheets at 295 K, with their orbits in a magnetic field, in our DFT code, in which at least one calculation stopped for want of memory: 355 s on 16 vCPUs (AMD EPYC).", "r²SCAN with spin–orbit coupling Fermi sheets at 295 K, with their orbits in a magnetic field, in our DFT code (10 atoms): 159 s on 16 vCPUs (AMD EPYC).", "r²SCAN Fermi sheets at 295 K, for the sum over their triangles, in our DFT code (10 atoms): 403 s on 16 vCPUs (Intel Xeon).", "PBEsol Fermi sheets at 295 K, for the sum over their triangles, in our DFT code, 2 runs (10 atoms): 449 to 816 s each on 16 vCPUs (AMD EPYC, Intel Xeon).", "LAK Fermi sheets at 295 K, for the sum over their triangles, in our DFT code (10 atoms): 1,321 s on 16 vCPUs (Intel Xeon).", "HSE06 Fermi sheets at 295 K, for the sum over their triangles, in our DFT code (10 atoms): 2,238 s on 16 vCPUs (Intel Xeon).", "r²SCAN with spin–orbit coupling Fermi sheets at 295 K, for the sum over their triangles, in our DFT code, in which at least one calculation stopped for want of memory, 2 runs (10 atoms): 341 to 461 s each on 16 vCPUs (AMD EPYC, Intel Xeon).", "r²SCAN with spin–orbit coupling Fermi sheets at 295 K, for the sum over their triangles, in our DFT code, 2 runs (10 atoms): 873 to 2,885 s each on 32 vCPUs (AMD EPYC, Intel Xeon)."]}